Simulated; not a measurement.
{"formula": "YScHf2P4", "space_group": "P2/m", "property": "plasma frequency and Fermi velocity", "method": {"name": "r²SCAN", "program": "The DFT code and BoltzTraP2 26.3.1", "known_error": "In our tests on 28 metals, its plasma frequencies missed the measured ones by 13% in the median and were mostly too high, most of all in the magnets Fe and FeSn, at 1.7 and 2.6 times the measured."}, "notes": ["BoltzTraP2 interpolated the bands from 2610 irreducible k-points. The sums over the Fermi surface are at 300 K, without spin–orbit coupling. The plasma frequency is Drude's, unscreened. All electrons are taken to have one mean free path λ, which isn't calculated. Correlations that make electrons heavier are left out."], "values": {"plasma_frequency_eV": 5.18, "rms_fermi_velocity_1e5_m_per_s": 7.45, "resistivity_times_mean_free_path_1e-16_ohm_m2": 14.4, "lowest_plasma_frequency_eV": 4.99, "highest_plasma_frequency_eV": 5.36, "resistivity_times_mean_free_path_along_best_axis_1e-16_ohm_m2": 13.6, "resistivity_times_mean_free_path_along_worst_axis_1e-16_ohm_m2": 15.4}, "structure": {"cell": {"a": 6.532, "b": 3.774, "c": 6.594, "beta": 109.29}, "sites": [["Y", "1a", 0, 0, 0], ["Sc", "1e", 0.5, 0.5, 0], ["Hf", "1f", 0, 0.5, 0.5], ["Hf", "1g", 0.5, 0, 0.5], ["P", "2m", 0.2532, 0, 0.7411], ["P", "2n", 0.2606, 0.5, 0.2636]], "relaxed_in": "r²SCAN", "starting_structure": "a calculated one from the Alexandria database"}, "ground_state": {"method": "r²SCAN", "program": "dft", "energy_above_hull_meV_per_atom": 25, "magnetic_order": "none"}, "notes_on_the_results": {"notes": ["The plasma frequency is 5.36 eV at 6° from a, 5.19 along b and 4.99 at 6° from the normal to the ab plane, with a root mean square of 5.18. On their own k-mesh, these sums have 0.35 states per eV and atom at the Fermi level.", "The resistivity times λ is 13.6 × 10⁻¹⁶ Ω m² at 6° from a, 14.3 along b and 15.4 at 6° from the normal to the ab plane, with a harmonic mean of 14.4."]}, "run_times": {"this_property": ["r²SCAN single point with band energies, 8 runs (8 atoms, 288 k-points): from 11 s (bands at 134 k-points) to 23 s (bands at 1,305 k-points) on 16 vCPUs (AMD EPYC), summing to 2.1 min.", "BoltzTraP2, band interpolation and Boltzmann transport, 4 runs (8 atoms, 5 bands): from 6 s (134 irreducible k-points) to 34 s (2,610 irreducible k-points) on 4 vCPUs (AMD EPYC), summing to 59 s.", "Together these used 37 vCPU-minutes."]}}